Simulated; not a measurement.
{"step": "CH2CHC(O)CHCHC* + O* → CH2CHC(O)CHCC* + OH*", "face": "Rh(211)", "about": "Part of a network of reactions for the thermal atomic layer deposition of Rh on itself. The slab was cut from the crystal at rev-vdW-DF2's lattice (a = 3.811 Å), and is 8.4 Å thick, with its lowest 50% of atoms held. It has (111) terraces three atoms wide, between (100) steps. In rev-vdW-DF2's tests of this slab with Cl, CO and an adatom, a finer k-mesh than the energies' moved an energy of adsorption by up to 0.02 eV (1.3%), a wider cell (where the site was the same) by 0.006 eV (0.4%), and more held layers by 0.03 eV (1.7%), where the percentages are of those energies' mean size. The clean slab has no moment in rev-vdW-DF2, but r²SCAN+rVV10 has a magnetic state that is 2 meV an atom lower, which isn't used.", "method": "Plane-wave PAW DFT in our DFT code. rev-vdW-DF2 made the structures and vibrations, from starts that learned potentials proposed, and r²SCAN+rVV10, optB88-vdW and RPBE are single points on those structures. optB88-vdW is close kin to rev-vdW-DF2, so their agreement shows little, and RPBE has no dispersion, so it binds large fragments too weakly. A star marks what is adsorbed. Each fragment is alone in its cell on a clean face, where a film that grows is crowded and rough. Energies are electronic, with no zero-point energy unless they say so. The slab is Rh72, with its lowest 36 atoms held, in a cell of 1.07 nm² by 25 Å, with a dipole correction. Its k-mesh is 2×2 shifted for structures and 3×3 for energies, which are extrapolated from a Gaussian smearing of 0.2 eV. Each energy had a search for lower electronic states. rev-vdW-DF2's also tested for a magnet, and the other methods have spin only where it found one. Wavenumbers are with the slab held still, so by the reduced mass the stretch of a bond to one of its atoms is too low, by up to about half where that atom is much the lighter. Reactants and products are each at their lowest found, and apart, from runs that aren't among those timed here. Atoms count as bonded within 1.22 times the sum of their covalent radii plus 0.1 Å, and hollows of different stacking aren't told apart.", "search": "The learned potential PET-MAD began 18 scans and 40 guesses with the bonds half made, and refined the lowest, which it also tried at 24 other places. Another learned potential climbed from 32 copies of the lowest tops. DFT tried 3 of the lowest paths, and a lower one may exist. Moves between sites and conformers are taken to be faster than the step. One calculator jumped between all these structures, which is the likely cause of any warning on its trajectory's energy.", "known_errors": ["Against 15 barriers of small molecules on Ru, Rh, Ir and NiAl, derived from measurements (three are those of functionals that match molecular beams, one of them RPBE), the mean absolute error was 0.41 eV (46% of the mean size) in rev-vdW-DF2, 0.50 (55%) in r²SCAN+rVV10, 0.35 (39%) in optB88-vdW and 0.16 (18%) in RPBE. On average rev-vdW-DF2 put the 7 from the gas 0.56 eV (77%) too low, the 5 splittings on the surface 0.29 eV (31%) too low and the 3 recombinations 0.28 eV (22%) too high. In rev-vdW-DF2, 29 differences between them of over 0.2 eV (0.87 on average) were 58% off, and 86% had the right sign. So rev-vdW-DF2 missed our pass mark (0.2 eV and 25%, with differences under 50% off and 85% right in sign). RPBE met it. Trends between faces are barely tested. No measured case had a halogen, a precursor or a large ligand, or was on Mo or a silicide.", "A random 162 steps were searched again on PET-MAD alone, about three times as hard and from another seed. In rev-vdW-DF2 its top was over 0.1 eV lower (about 14% of a typical barrier) in 24, and that much higher in 11. Only 10 of the lower ones were converged saddles that lead to the products, and those were at most 0.5 eV lower.", "As a test of the program alone, VASP made r²SCAN+rVV10 single points on the same structures for 1099 steps of smaller fragments without spin. Its barriers differed from our DFT code's by a mean 0.004 eV (0.6% of their mean size), and by at most 0.03."], "outcome": "The top is a saddle that was converged on DFT's forces, with a negative curvature along its mode. DFT relaxations from its two sides gave the structures before and after it. Those could stop at 0.05 eV/Å, so either may be a shelf and no true minimum.", "top_above_the_reactants_eV": {"rev-vdW-DF2": 1.29, "r²SCAN+rVV10": 1.27, "optB88-vdW": 1.42, "RPBE": 1.44, "range": "0.17 eV, 13% of their mean size (0.15 eV without RPBE)"}, "reaction_energy_eV": {"rev-vdW-DF2": -0.01, "r²SCAN+rVV10": -0.17, "optB88-vdW": 0.12, "RPBE": 0.02, "range": "0.29 eV, of values near zero (0.29 eV without RPBE)", "signs": "differ"}, "rates": {"about": "By transition-state theory, at kT/h over the highest in free energy of the top and the two sides, with no tunnelling, diffusion or count of equivalent paths. Where two fragments meet, a constant is per site, and is to be multiplied by both coverages. The adsorbate's atoms vibrate harmonically on a rigid slab, with imaginary modes and those under 50 cm⁻¹ raised to that, which understates the entropy of what is loosely bound.", "°C": [200, 300, 400], "forward": {"rev-vdW-DF2_zero_point_change_to_the_top_eV": -0.18, "rev-vdW-DF2_prefactor_over_the_top_at_300_°C_per_s": "9.1e+12", "log10_rate_constant_per_s": {"rev-vdW-DF2": [1.1, 3.2, 4.7], "r²SCAN+rVV10": [1.3, 3.4, 4.9], "optB88-vdW": [-0.3, 2.1, 3.7], "RPBE": [-0.6, 1.8, 3.5], "range": [1.9, 1.6, 1.4], "range_without_RPBE": [1.6, 1.3, 1.2]}}, "backward": {"rev-vdW-DF2_zero_point_change_to_the_top_eV": -0.13, "rev-vdW-DF2_prefactor_over_the_top_at_300_°C_per_s": "2.3e+12", "log10_rate_constant_per_s": {"rev-vdW-DF2": [0.0, 2.1, 3.7], "r²SCAN+rVV10": [-1.5, 0.9, 2.6], "optB88-vdW": [0.0, 2.1, 3.7], "RPBE": [-1.5, 1.0, 2.7], "range": [1.5, 1.2, 1.1], "range_without_RPBE": [1.5, 1.2, 1.1]}}}, "in_rev-vdW-DF2": {"apart": {"CH2CHC(O)CHCHC*": "C to 3 Rh; C to 1 Rh (×5); O to 1 Rh", "O*": "O to 2 Rh", "CH2CHC(O)CHCC*": "C to 4 Rh; C to 2 Rh (×2); C to 1 Rh (×2); O to 1 Rh", "OH*": "O to 2 Rh"}, "along_the_path": {"before": {"eV_against_the_top_on_the_structures_mesh": -0.94, "parting_C2–H3_Å": 1.1, "forming_H3–O13_Å": 2.44, "bonded": "C to 4 Rh; C to 1 Rh (×3); O to 1 Rh; C to 2 Rh; O to 2 Rh"}, "top": {"eV_against_the_top_on_the_structures_mesh": 0.0, "parting_C2–H3_Å": 1.43, "forming_H3–O13_Å": 1.24, "bonded": "C to 4 Rh; C to 1 Rh (×3); O to 1 Rh; C to 2 Rh; O to 2 Rh"}, "after": {"eV_against_the_top_on_the_structures_mesh": -1.21, "parting_C2–H3_Å": 2.91, "forming_H3–O13_Å": 0.98, "bonded": "C to 4 Rh; C to 2 Rh (×2); C to 1 Rh (×2); O to 1 Rh; H to 1 Rh; O to 2 Rh"}}, "at_the_top": {"bonds_to_the_slab_Å": {"C1–Rh(s)": [2.01, 2.12, 2.2, 2.22], "C2–Rh(s)": [2.21], "C4–Rh(s)": [2.16], "O7–Rh(s)": [2.09], "C8–Rh(s)": [2.12], "C10–Rh(s)": [2.19, 2.46], "O13–Rh(s)": [1.98, 2.02]}, "own_bonds_Å": {"C1–C2": 1.4, "C2–C4": 1.45, "C4–C6": 1.47, "C6–O7": 1.3, "C6–C8": 1.46, "C8–C10": 1.43, "H3–O13": 1.24}, "bader_charge_e": -1.45, "bader_charges_e": {"C1": -0.38, "C2": -0.21, "C4": -0.08, "C6": 0.71, "O7": -1.05, "C8": -0.09, "C10": -0.15, "O13": -0.83}, "work_function_eV": {"clean": 5.15, "with_it": 4.88}, "d_band_centre_of_the_bonded_atoms_when_clean_eV": -1.72, "largest_move_of_a_slab_atom_Å": 0.16, "wavenumbers_cm-1": "1645i 103 158 174 231 239 297 299 325 336 361 378 416 462 499 503 555 624 644 737 769 814 869 983 1009 1018 1045 1084 1129 1258 1323 1336 1354 1390 1400 2670 3012 3052 3093", "structure_Å": "C1 0.00 0.00 0.24; C2 1.25 0.19 0.84; H3 1.74 -1.09 1.24; C4 1.83 1.40 1.37; H5 1.21 2.09 1.96; C6 3.27 1.34 1.64; O7 3.90 0.23 1.39; C8 4.02 2.51 2.08; H9 3.50 3.30 2.62; C10 5.44 2.53 1.90; H11 5.96 1.54 2.00; H12 6.02 3.36 2.33; O13 1.56 -2.32 1.32; Rh(s) 1.55 -0.37 -1.27; Rh(s) -0.52 1.34 -1.31; Rh(s) -1.95 -0.43 0.04; Rh(s) 0.01 -2.21 0.03; Rh(s) 1.93 2.25 -0.61; Rh(s) 4.07 0.44 -0.68; Rh(s) 4.38 3.09 0.07; Rh(s) 6.49 1.31 0.03; Rh(s) 2.25 -3.71 0.10"}}, "run_times": ["a search for a fragment's poses with the learned potential PET-MAD (84 atoms): 842 s on 16 vCPUs (Intel Xeon).", "a search for a step's saddles with the learned potential PET-MAD (85 atoms): 1,630 s on 16 vCPUs (AMD EPYC).", "rev-vdW-DF2 search for a saddle and its ends in our DFT code, with the learned potential PET-MAD choosing the steps (85 atoms): 828 s on 16 vCPUs (AMD EPYC).", "rev-vdW-DF2 relaxation of a slab in our DFT code (72 atoms): 34 s on 16 vCPUs (AMD EPYC).", "rev-vdW-DF2 single point on a slab in our DFT code, with a search for lower electronic states, 3 runs (72 to 85 atoms): 25 to 383 s each on 16 vCPUs (AMD EPYC).", "r²SCAN+rVV10 single point on a slab in our DFT code, with a search for lower electronic states, 2 runs (72 to 85 atoms): 122 to 199 s each on 16 vCPUs (AMD EPYC).", "optB88-vdW single point on a slab in our DFT code, with a search for lower electronic states, 2 runs (72 to 85 atoms): 38 to 112 s each on 16 vCPUs (AMD EPYC, Intel Xeon).", "RPBE single point on a slab in our DFT code, with a search for lower electronic states, 2 runs (72 to 85 atoms): 29 to 48 s each on 16 vCPUs (AMD EPYC).", "searches for saddles and their ends with a learned potential, and not DFT (85 atoms): 26 s on one shared H100.", "rev-vdW-DF2 force constants of an adsorbate by finite differences in our DFT code, 3 runs (85 atoms): 601 to 1,854 s each on 16 vCPUs (AMD EPYC, Intel Xeon)."]}